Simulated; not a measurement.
{"formula": "ZnIn2Ga3", "space_group": "Cm", "property": "optical response and colour of a metal", "method": {"name": "r²SCAN", "program": "dft", "known_error": "In our tests on 21 metals, its reflectance near 633 nm missed the measured one by 4 percentage points in the median, but by 19 to 28 in copper, TiN and AuAl₂, and in an earlier test by 38 in VN."}, "notes": ["The spectrum is that of independent particles, without local fields or spin–orbit coupling. The free electrons' damping isn't calculated, but taken as 0.1 eV. The transitions between bands are smeared by 0.1 eV, and their lifetimes, which would smooth peaks and dips, are left out.", "A reflectance is a flat surface's at normal incidence, and the colour is that of its mirror reflection in daylight. They and ε are means over polarisations. The film is free-standing and has that mean ε, and the sunlight is AM1.5G. The sphere is far smaller than the wavelength, and a value for a range is a mean over photon energy.", "The lowest plasmon is taken as the first energy at which ε₁ rises through zero with an ε₂ under 2, or under 5 if that zero is sharp. The strongest peak of energy loss can lie far higher. Over 8 eV ε₁ often grazes zero, so the plasmon can be many eV wide, and another zero could have counted. Its energy hasn't been tested against measurement."], "values": {"unscreened_plasma_energy_of_free_electrons_eV": 8.33, "least_unscreened_plasma_energy_over_polarisations_eV": 6.76, "polarisation_of_plasmon_and_onset": "in the direction in which the crystal conducts best", "lowest_plasmon_eV": 12.35, "interband_onset_eV": null, "reflectance_percent": {"450 nm": 86, "550 nm": 86, "633 nm": 85, "650 nm": 85}, "permittivity_at_633_nm": {"ε1": -44, "ε2": 31}, "interband_ε2": {"0.5 eV": 136, "0.75 eV": 95, "1 eV": 87, "1.25 eV": 74, "1.5 eV": 50, "2 eV": 28, "3 eV": 8.0, "5 eV": 1.6}, "plasmonic_quality_−ε1/ε2_at_633_nm": 1.4, "colour_CIELAB": {"L*": 94, "a*": 0, "b*": 0, "C*": 0}, "sunlight_absorbed_by_an_opaque_piece_percent": 15, "daylight_through_a_10_nm_film_percent": 10, "width_of_hyperbolic_range_eV": 0.0, "absorption_of_a_small_sphere_in_water_um2_per_um3": {"400 to 700 nm": 4.1, "700 to 1350 nm": 1.3}, "mean_interband_ε2_from_800_to_2500_nm": 85}, "structure": {"cell": {"a": 10.061, "b": 4.081, "c": 7.574, "beta": 128.1}, "sites": [["Zn", "2a", 0, 0, 0], ["In", "2a", 0.2766, 0, 0.9855], ["In", "2a", 0.4356, 0, 0.6613], ["Ga", "2a", 0.0111, 0, 0.3618], ["Ga", "2a", 0.6952, 0, 0.2532], ["Ga", "2a", 0.7002, 0, 0.6199]], "relaxed_in": "r²SCAN", "starting_structure": "a calculated one from the Alexandria database"}, "ground_state": {"method": "r²SCAN", "program": "dft", "energy_above_hull_meV_per_atom": 63, "magnetic_order": "none"}, "notes_on_the_results": {"notes": ["The free electrons' plasma energy is 8.33 eV (9.6 at 5° from a, 8.4 along b and 6.8 nearly perpendicular to the ab plane). The plasmon is given for light polarised in the direction in which the crystal conducts best. With the transitions between bands, the lowest plasmon lies at 12.35 eV, where that polarisation's ε₁ rises through zero and ε₂, with the free electrons' part, is 0.16.", "For light polarised in the direction in which the crystal conducts best, the ε₂ of the transitions between bands is already over 1 at 0.3 eV, the lowest energy that is looked at, so no onset is given. A clear window, in which it stays under 1 just above the plasmon, is looked for only where the plasmon lies under 5 eV.", "At 633 nm, depending on the polarisation, the reflectance runs from 82 to 90%, a contrast of 8 points.", "The absorption of a small sphere of it in water has no strong, clear peak between 0.5 and 5 eV, but rises to 52 μm² per μm³ by 5 eV. The sphere's plasmon needs ε₁ near −3.5 and a small ε₂."]}, "run_times": {"this_property": ["r²SCAN single point with independent-particle optics (6 atoms, 540 k-points, 270-point k-mesh for the optics, 76 bands, k·p interpolation between the k-points): 1.8 min on 4 vCPUs (AMD EPYC)."]}}